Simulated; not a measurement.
{"formula": "KLuMo2O8", "space_group": "Pbcn", "property": "electric field gradients and quadrupole couplings", "method": {"name": "r²SCAN", "program": "dft", "known_error": "In our tests on 74 crystals, 83 quadrupole couplings of various elements lay typically 10% from the measured ones, and within 25% four times in five, though small ones can be far off."}, "notes": ["The gradients are for atoms at rest. Vzz is the tensor's principal value of largest size. A coupling is the size of eQVzz/h, for the isotope's tabulated quadrupole moment Q (Stone, IAEA, INDC(NDS)-0833, 2021). A site's number counts its element's sites in the structure's order.", "Spin–orbit coupling is left out, which can move the gradients at and beside Lu. In our tests it moved some heavy elements' by next to nothing, and Bi's in Bi₂Se₃ by over half.", "The remaining notes are on the crystal's structure and ground state.", "In a wide-gap oxide of Ti, V, Nb, Ta, Mo or W, the gap in r²SCAN is typically 0 to 15% below the measured edge of absorption, by our tests."], "structure": {"cell": {"a": 5.021, "b": 18.564, "c": 7.834}, "sites": [["K", "4c", 0, 0.2247, 0.25], ["Lu", "4c", 0, 0.9965, 0.25], ["Mo", "8d", 0.0216, 0.4007, 0.5088], ["O", "8d", 0.1038, 0.3144, 0.9855], ["O", "8d", 0.2361, 0.4046, 0.3301], ["O", "8d", 0.2431, 0.4083, 0.6865], ["O", "8d", 0.2467, 0.0337, 0.5034]], "relaxed_in": "r²SCAN", "starting_structure": "a measured one from the Crystallography Open Database"}, "values": {"sites": {"K": {"Vzz_1e21_V_per_m2": 1.49, "asymmetry": 0.26, "Vzz_axis": "at 64° to its shortest bond (to O)", "isotope": "39K", "quadrupole_coupling_size_MHz": 2.18, "highest_NQR_line_MHz": 1.1}, "Lu": {"Vzz_1e21_V_per_m2": -14.3, "asymmetry": 0.52, "isotope": "175Lu", "quadrupole_coupling_size_MHz": 1205, "highest_NQR_line_MHz": 251}, "Mo": {"Vzz_1e21_V_per_m2": -8.82, "asymmetry": 0.44, "isotope": "95Mo", "quadrupole_coupling_size_MHz": 4.69, "highest_NQR_line_MHz": 1.36}, "O1": {"Vzz_1e21_V_per_m2": 0.72, "asymmetry": 0.8, "isotope": "17O", "quadrupole_coupling_size_MHz": 0.446, "highest_NQR_line_MHz": 0.122}, "O2": {"Vzz_1e21_V_per_m2": 2.67, "asymmetry": 0.72, "isotope": "17O", "quadrupole_coupling_size_MHz": 1.65, "highest_NQR_line_MHz": 0.457}, "O3": {"Vzz_1e21_V_per_m2": 3.13, "asymmetry": 0.55, "isotope": "17O", "quadrupole_coupling_size_MHz": 1.94, "highest_NQR_line_MHz": 0.552}, "O4": {"Vzz_1e21_V_per_m2": 3.26, "asymmetry": 0.67, "isotope": "17O", "quadrupole_coupling_size_MHz": 2.02, "highest_NQR_line_MHz": 0.564}}}, "ground_state": {"method": "r²SCAN", "program": "dft", "energy_above_hull_meV_per_atom": 0, "magnetic_order": "none"}, "run_times": {"this_property": ["r²SCAN single point with electric field gradients (48 atoms, 48 k-points): 18 s on 16 vCPUs (AMD EPYC)."]}}